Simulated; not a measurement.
{"formula": "InS", "space_group": "Pnnm", "property": "refractive index and optical absorption", "method": {"name": "r²SCAN by independent particles, moved to HSE06's gap, without excitons, local fields, phonons or spin–orbit coupling", "program": "dft", "known_error": "In our tests on 54 crystals with direct gaps over 1.2 eV, it missed the refractive index measured below the gap by 3% on average, while Abbe numbers were about a quarter too high, and absorption near the edge was often only half the measured."}, "notes": ["The onsets share the error of HSE06's gap. In our tests on 150 semiconductors to which it gave 1 to 4 eV, HSE06 missed the measured gap by 0.3 eV on average, and was up to about 1 eV too narrow in ionic ones.", "Coordinates of k are in the reciprocal axes of the conventional cell.", "The remaining notes are on the crystal's structure and ground state.", "The gap in r²SCAN is typically 20 to 30% too narrow, by our tests."], "caution": "Some of these results are doubtful; see the notes after them.", "structure": {"cell": {"a": 4.706, "b": 10.657, "c": 3.964}, "sites": [["In", "4g", 0.124, 0.1194, 0], ["S", "4g", 0.0419, 0.6552, 0]], "relaxed_in": "r²SCAN", "starting_structure": "a measured one from the Crystallography Open Database"}, "values": {"refractive_index_at_long_wavelengths": 2.74, "electronic_permittivity": 7.51, "refractive_index_at_589_nm": 3.06, "refractive_index_at_589_nm_by_polarisation": {"along a": 2.91, "along b": 3.41, "along c": 2.83}, "birefringence_at_long_wavelengths": 0.325, "birefringence_at_589_nm": 0.579, "abbe_number": null, "onset_of_direct_absorption_at_1_per_μm_eV": 2.55, "onset_above_band_gap_eV": 0.34, "onset_of_direct_absorption_at_10_per_μm_eV": 2.77, "direct_absorption_at_589_nm_per_μm": 0, "efficiency_of_an_ideal_solar_cell_0.5_μm_thick_by_direct_absorption_percent": 9.7}, "ground_state": {"method": "r²SCAN", "program": "dft", "energy_above_hull_meV_per_atom": 0, "magnetic_order": "none"}, "notes_on_the_results": {"notes": ["Every transition is moved up by 0.43 eV, which makes the least direct gap 2.54 eV, as in HSE06. The band gap in HSE06 is 2.20 eV, and without phonons nothing is absorbed between the two.", "The transition across r²SCAN's least direct gap, at a point near k = (0, 0.27, 0), is allowed: its Kane energy 2|p|²/m is 3.9 eV, as a mean over polarisations (0.00 along a, 12 along b and 0.00 along c).", "Some polarisation reaches 1 per μm at 2.54 eV, and at 2.94 eV all of them do, a spread of 0.39 eV. By axis, it is first reached at 2.60 eV along a, 2.54 eV along b and 2.94 eV along c.", "Up to 10 eV, the mean ε₂, smoothed, has peaks of 11 at 4.3 eV and 10 at 5.5 eV.", "The mean index rises by 0.4979 from 656 to 486 nm, for an Abbe number of 4.1, which doesn't count, since the crystal absorbs at or near those wavelengths.", "Sunlight (AM1.5G) offers 10.6 mA/cm² above the band gap of 2.20 eV, of which a film 500 nm thick on a mirror, with no reflection at its front, absorbs 5.6. With only the radiative loss of a perfect absorber with that gap, a film's efficiency would be 9.7%. That counts only direct absorption. With so indirect a gap a real film also absorbs with a phonon's help, as silicon does, and could be far more efficient.", "The remaining notes are on the crystal's structure and ground state.", "Its volume ends 7% larger than in the measured structure from which it began, which is beyond the usual error."]}, "run_times": {"this_property": ["HSE06 single point with band energies (8 atoms, 64 k-points, bands at 6 k-points): 86 s on 16 vCPUs (Intel Xeon).", "r²SCAN single point with independent-particle optics, 2 runs (8 atoms, 80 k-points): 8 s (1 k-point for the optics, 15 empty bands) and 2.0 min (37 empty bands) on 4 vCPUs (Intel Xeon).", "Together these used 32 vCPU-minutes."]}}